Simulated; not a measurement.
{"formula": "Na2ZrPoO6", "space_group": "R-3", "property": "relaxed structure and formation energy", "method": {"name": "r²SCAN", "program": "our DFT code", "known_error": "On oxides and halides in our tests, it missed measured formation enthalpies by 0.07 eV per atom and volumes by 1% on average."}, "notes": ["A learned potential took the relaxation's first steps, and DFT finished it. No distortion of lower symmetry was looked for, except any that an order of spins or orbitals brings, so the crystal may be unstable against one.", "The values with spin–orbit coupling rest on a further run, with no atom moved. All the others leave it out. In our tests on six compounds, our DFT code and VASP differed by 0.01 eV per atom on average in the coupling's effect on the formation energy.", "The hull is built from a list of measured and predicted phases of these elements, in the same method. Most of those were relaxed by a learned potential and then loosely by DFT, which in a few left the potential's cell as it was.", "In our tests the cohesive energies of 22 transition metals missed by 0.4 eV per atom on average, and a compound carries its elements' errors in proportion.", "Without spin–orbit coupling, which lowers free atoms of Tl, Pb, Bi and Po, the cohesive energy is too high.", "The density takes Po's mass number as 209.", "Through its 9 O, Na shares faces with 1 Zr and 1 Po, edges with 6 Na, 3 Zr and 3 Po, and corners with 6 Na. Through its 6 O, Zr shares faces with 2 Na, edges with 6 Na, and corners with 6 Po. Through its 6 O, Po shares faces with 2 Na, edges with 6 Na, and corners with 6 Zr.", "Our list of phases has no other structure of this formula, so none was compared.", "Nearly all the compounds of Po from which the hull is built are copies of like elements' compounds, so a missing competing phase is likelier than usual.", "Polonium has no stable isotope, so this crystal is radioactive."], "caution": "Some of these results are doubtful; see the notes after them.", "structure": {"cell": {"a": 5.64, "c": 13.966}, "sites": [["Na", "6c", 0, 0, 0.2539], ["Zr", "3a", 0, 0, 0], ["Po", "3b", 0, 0, 0.5], ["O", "18f", 0.0067, 0.4181, 0.25]], "relaxed_in": "r²SCAN", "before_relaxation": {"source": "a guess, made by putting other elements into another crystal's structure, with its cell estimated from like compounds, by learned potentials and a fit to DFT's volumes", "space_group": "R-3", "cell": {"a": 5.642, "c": 13.907}, "sites": [["Na", "6c", 0, 0, 0.2535], ["Zr", "3a", 0, 0, 0], ["Po", "3b", 0, 0, 0.5], ["O", "18f", 0.0055, 0.4151, 0.2502]]}}, "values": {"formation_energy_eV_per_atom": -2.01, "energy_above_hull_meV_per_atom": 28, "cohesive_energy_eV_per_atom": 4.72, "band_gap_eV": 1.65, "gap_is_direct": false, "least_direct_gap_eV": 1.91, "density_g_per_cm3": 5.73, "volume_Å3_per_atom": 12.82, "magnetic_order": "none", "formation_energy_with_spin_orbit_eV_per_atom": -1.935, "band_gap_with_spin_orbit_eV": 1.69, "least_direct_gap_with_spin_orbit_eV": 1.94, "dimensions_of_bonding": 3, "is_polar": false, "nearest_neighbours_Å": {"Po–O": 2.03, "Zr–O": 2.08, "Na–O": 2.34}, "neighbours": {"Na": "9 O (3 at 2.34, 3 at 2.82 and 3 at 2.94 Å) [3 more O at 3.30 Å]", "Zr": "6 O at 2.08 Å [ZrO₆ octahedron]", "Po": "6 O at 2.03 Å [PoO₆ octahedron]", "O": "1 Po at 2.03 Å, 1 Zr at 2.08 Å (Po–O–Zr 153°) and 3 Na (1 at 2.34, 1 at 2.82 and 1 at 2.94 Å)"}, "shortest_distances_of_other_pairs_Å": {"Na–Po": 3.44, "Na–Zr": 3.44, "Na–Na": 3.94}, "lowest_mixture_of_other_formulas": [{"formula": "Na4PoO5", "space_group": "P-1", "share_of_atoms": 0.5, "formation_energy_eV_per_atom": -1.5, "structure_is_by_analogy": true}, {"formula": "ZrO2", "space_group": "P2_1/c", "share_of_atoms": 0.3, "formation_energy_eV_per_atom": -3.742, "structure_is_from": "the Materials Project"}, {"formula": "PoO2", "space_group": "Pbca", "share_of_atoms": 0.15, "formation_energy_eV_per_atom": -1.09, "structure_is_by_analogy": true}, {"formula": "O2", "space_group": "C2/m", "share_of_atoms": 0.05, "formation_energy_eV_per_atom": -0.028, "structure_is_from": "the Materials Project"}], "energy_above_that_mixture_meV_per_atom": 28}, "notes_on_the_results": {"notes": ["The formation energy is relative to bcc Na, ω-Zr (lower in r²SCAN than its usual form), simple cubic Po and O₂ molecules.", "The PoO₂ in the mixture lies 73 meV per atom below a measured form, which is in space group Fm-3m (COD 1534201).", "The relaxed crystal is itself among the listed phases, one built by analogy with a form of Na₂ZrTeO₆.", "No moments survive from a start with parallel spins.", "The band gap is indirect, from Γ to the zone-boundary point k = (0, 0.5, 1). The least direct gap lies at the zone-boundary point k = (0, 0.5, 1). Here k is in the reciprocal axes of the conventional cell.", "Spin–orbit coupling narrows the gap in r²SCAN little, if at all. In our tests on such compounds of Pb, Bi or Po, that gap was typically 20 to 30% narrower than HSE06's, which may itself be too wide."]}, "run_times": {"relaxation_and_ground_state": ["The learned potential PET-MAD, first guess at the structure, which DFT may not use (10 atoms): 18 s on 4 vCPUs (Intel Xeon).", "Our DFT code, r²SCAN single point, 3 runs (10 atoms): from 5 s (4×4×4 k-mesh) to 18 s (4×4×4 k-mesh, spin-polarised) on 4 vCPUs (Intel Xeon), summing to 40 s.", "Our DFT code, r²SCAN relaxation (10 atoms, 4×4×4 k-mesh, 6 steps): 28 s on 4 vCPUs (Intel Xeon).", "Our DFT code, r²SCAN single point with band energies, 2 runs (10 atoms, 4×4×4 k-mesh): 7 s (bands at 12 k-points) and 18 s (bands at 89 k-points) on 4 vCPUs (Intel Xeon).", "Our DFT code, r²SCAN+SOC single point with band energies (10 atoms, 4×4×4 k-mesh, bands at 10 k-points): 36 s on 4 vCPUs (Intel Xeon).", "Together these used 9.8 vCPU-minutes."]}}